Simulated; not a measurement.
{"formula": "MgTa2N4", "space_group": "Cmcm", "property": "Seebeck coefficient against doping and temperature", "of": {"carriers": "holes"}, "method": {"name": "Boltzmann equation at a constant relaxation time, on HSE06's bands with spin–orbit coupling, as our own script fitted them to its levels and r²SCAN's", "program": "The DFT code and BoltzTraP2 26.3.1", "known_error": "In our tests on 16 doped crystals with gaps under 1 eV in r²SCAN, it missed 66 measured coefficients by 20 μV/K in the median, and nine in ten by under 70. Our checks add no k-points between the lines that a note describes, so a value can occasionally be off by several times what they show, above all where many bands cross near an edge, as in a supercell."}, "notes": ["Each mass is that of one parabolic band with as many holes and the same conductivity or Seebeck coefficient.", "The values without an axis are for grains of all orientations side by side.", "While one sign of carrier conducts, the coefficient depends on how the relaxation time changes with energy, and not on its length. The second set of values has scattering in proportion to the density of states, which in doped crystals missed measurements by more, nearly always falling short, and sometimes had the wrong sign.", "Doping only moves the Fermi level in the static crystal's bands, which is crude at 10²¹ per cm³. Phonon drag and polarons are left out, and whether the crystal can be so doped or so heated isn't calculated."], "caution": "Some of these results are doubtful; see the notes after them.", "structure": {"cell": {"a": 3.017, "b": 9.892, "c": 10.418}, "sites": [["Mg", "4c", 0, 0.1127, 0.25], ["Ta", "8f", 0, 0.3682, 0.0811], ["N", "4a", 0, 0, 0], ["N", "4c", 0, 0.4583, 0.25], ["N", "8f", 0, 0.2631, 0.6142]], "relaxed_in": "r²SCAN", "starting_structure": "a calculated one from the Alexandria database"}, "values": {"net_doping_per_cm3": [1e+18, 1e+19, 1e+20, 1e+21], "seebeck_coefficient_microvolt_per_K": {"300 K": [388, 199, 68, 62], "600 K": [504, 311, 160, 104], "900 K": [613, 419, 248, 143]}, "seebeck_coefficient_with_scattering_by_density_of_states_microvolt_per_K": {"300 K": [334, 148, 13, 10], "600 K": [422, 227, 55, -10], "900 K": [491, 295, 111, -1]}, "seebeck_coefficient_by_axis_microvolt_per_K": {"a": {"300 K": [388, 199, 61, 48], "600 K": [490, 296, 135, 100], "900 K": [589, 396, 224, 154]}, "b": {"300 K": [389, 201, 75, 74], "600 K": [518, 327, 182, 113], "900 K": [636, 442, 270, 143]}, "c": {"300 K": [386, 198, 71, 55], "600 K": [508, 316, 169, 96], "900 K": [617, 422, 251, 131]}}, "conductivity_over_relaxation_time_1e18_per_ohm_m_s": {"300 K": [0.059, 0.58, 4.4, 23], "600 K": [0.047, 0.46, 3.7, 22], "900 K": [0.034, 0.34, 3.0, 21]}, "conductivity_over_relaxation_time_by_axis_1e18_per_ohm_m_s": {"a": {"300 K": [0.077, 0.74, 5.7, 16], "600 K": [0.059, 0.57, 4.4, 18], "900 K": [0.039, 0.38, 3.2, 18]}, "b": {"300 K": [0.051, 0.5, 4.0, 30], "600 K": [0.042, 0.42, 3.6, 28], "900 K": [0.034, 0.34, 3.1, 25]}, "c": {"300 K": [0.051, 0.49, 3.7, 24], "600 K": [0.04, 0.39, 3.3, 21], "900 K": [0.03, 0.3, 2.7, 19]}}, "undoped_seebeck_coefficient_microvolt_per_K": {"600 K": 47, "900 K": -81}, "undoped_seebeck_coefficient_with_scattering_by_density_of_states_microvolt_per_K": {"600 K": 490, "900 K": 138}, "undoped_seebeck_coefficient_by_axis_microvolt_per_K": {"a": {"600 K": -258, "900 K": -335}, "b": {"600 K": 298, "900 K": 97}, "c": {"600 K": 507, "900 K": 355}}, "undoped_conductivity_over_relaxation_time_1e18_per_ohm_m_s": {"600 K": 1.4e-05, "900 K": 0.0017}, "undoped_conductivity_over_relaxation_time_by_axis_1e18_per_ohm_m_s": {"a": {"600 K": 2.2e-05, "900 K": 0.0026}, "b": {"600 K": 1e-05, "900 K": 0.0014}, "c": {"600 K": 8.8e-06, "900 K": 0.00098}}, "undoped_carriers_of_each_sign_per_cm3": {"600 K": 150000000000000.0, "900 K": 2.2e+16}, "fermi_level_below_the_valence_band_top_eV": {"300 K": [-0.05, 0.02, 0.15, 0.34], "600 K": [-0.17, -0.05, 0.11, 0.32], "900 K": [-0.33, -0.15, 0.04, 0.29]}, "conductivity_mass_in_electron_masses": {"300 K": [0.47, 0.49, 0.63, 1.2], "600 K": [0.6, 0.61, 0.75, 1.3], "900 K": [0.82, 0.83, 0.94, 1.4]}, "seebeck_mass_in_electron_masses": {"300 K": [0.44, 0.44, 0.5, 2.1], "600 K": [0.54, 0.56, 0.72, 1.9], "900 K": [0.85, 0.86, 1.0, 1.9]}, "highest_power_factor_over_relaxation_time_1e10_W_per_m_K2_s": {"300 K": 8.9, "600 K": 24, "900 K": 42}, "doping_at_that_power_factor_per_cm3": {"300 K": 1e+21, "600 K": 1e+21, "900 K": 1e+21}, "seebeck_coefficient_at_that_power_factor_microvolt_per_K": {"300 K": 62, "600 K": 104, "900 K": 143}, "with_a_coefficient_of_at_least_100_microvolt_per_K": {"highest_power_factor_over_relaxation_time_1e10_W_per_m_K2_s": {"300 K": 2.5}, "doping_at_that_power_factor_per_cm3": {"300 K": 2e+19}, "seebeck_coefficient_at_that_power_factor_microvolt_per_K": {"300 K": 139}}, "gap_of_these_bands_eV": 1.29}, "ground_state": {"method": "r²SCAN", "program": "dft", "energy_above_hull_meV_per_atom": 89, "magnetic_order": "none"}, "notes_on_the_results": {"notes": ["The bands are r²SCAN's, corrected by a fit to HSE06's own levels at 43 k-points. Near the edges the fit misses a point that is left out of it by about 2 meV, on average.", "The bands have a gap of 1.29 eV, against a gap of 0.78 eV in r²SCAN with spin–orbit coupling.", "Within 0.3 eV of their top, the valence bands have maxima at Γ (one valley), at a point near k = (0.17, 0.01, 0) (2 valleys, 0.24 eV lower) and at a point near k = (0.06, 0, 0) (2 valleys, 0.29 eV lower). Here k is in the reciprocal axes of the conventional cell. Valleys with a barrier of under 15 meV between them count as one. Where two bands cross, the interpolation can make the crossing look like a valley.", "The sums count the calculated bands' states within 1.2 eV of the band edges, with BoltzTraP2's limit on the Fermi function's argument (fd._FD_XMAX) set to 60. For the second set, our script finds the mean squared velocity at each energy in bins of 0.005 meV, on up to eight randomly shifted k-meshes.", "BoltzTraP2 interpolated the bands from 406 k-points that symmetry leaves distinct, and misses further points near the edges by about 1 meV. The crystal's lattice planes lie up to 10.4 Å apart, so each k-point near a band edge was put on a line of 12 across the zone, at right angles to those planes. As a check, the sums were repeated with lines of half as many, and with a Fourier series that is smoother from one line to the next, each time with other random shifts. That changes the given tables of Seebeck coefficients and conductivities by 3% or less, with a coefficient's size taken as at least 86 μV/K and at most 500.", "The undoped values hang on the gap, and the coefficient above all on the assumption that electrons and holes have the same relaxation time. At 900 K the two sets disagree even in its sign, so the bands alone don't settle it. At 600 and 900 K they hold only for a perfect crystal, since a real one's defects can outnumber so few carriers. At 300 K so few carriers cross the gap that they aren't given.", "The highest power factor is sought among the dopings of 10¹⁷ to 10²¹ per cm³ that give the coefficient the carriers' own sign, and leave the Fermi level within 0.5 eV of the gap. At 600 and 900 K it is still rising at one of those limits. At 300 K its coefficient is under 100 μV/K in size, so the carriers' own conduction of heat would leave a poor thermoelectric.", "The remaining notes are on the crystal's structure and ground state.", "At its size, the gap in r²SCAN is typically 20 to 40% too narrow, by our tests, and can be under half the real one."]}, "run_times": {"this_property": ["r²SCAN+SOC single point with band energies, 6 runs (14 atoms, 180 k-points): from 11 s (bands at 54 k-points) to 24 s (bands at 95 k-points) on 16 vCPUs, summing to 1.7 min.", "Gaussian-process model of a hybrid's correction to the bands, 3 runs: 2 to 3 s each on 4 vCPUs (AMD EPYC), summing to 7 s.", "HSE06+SOC single point with band energies, 2 runs (14 atoms, 24 k-points, light settings): 52 s (bands at 14 k-points) and 1.7 min (bands at 18 k-points) on 16 vCPUs (AMD EPYC).", "BoltzTraP2, band interpolation and Boltzmann transport, 3 runs (14 atoms, 7 bands): from 15 s (406 irreducible k-points) to 17 s (318 irreducible k-points) on 4 vCPUs (AMD EPYC), summing to 48 s.", "BoltzTraP2, band interpolation and search for valleys (14 atoms, 7 bands, 205 irreducible k-points): 5 s on 4 vCPUs (AMD EPYC).", "Together these used 73 vCPU-minutes."]}}